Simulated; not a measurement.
{"property": "core-level binding energies and their shifts (XPS)", "surface": "hydroxylated monoclinic HfO₂(-111), with 2.3 terminal OH and 2.3 bridging OH per nm²", "species": "What this step leaves on the surface.", "step": "Oxidant's insertion, on hydroxylated monoclinic HfO₂(-111), with 2.3 terminal OH and 2.3 bridging OH per nm²: first HfCp(NMe₂)₃ binds at O–H and loses NMe₂ as HNMe₂; and in this step O₃ adds across a C–C bond of the grafted group's Cp", "equation": "O–Hf(C₅H₅)(NMe₂)₂* + O₃ → O–Hf(NMe₂)₂(C₅H₅O₃)*", "notation": "A star marks what is bound to the surface. The atoms before a grafted atom count the surface's hydrogens that its ligands have taken, and it may be bonded to more. Cp is cyclopentadienyl and NMe₂ is dimethylamido.", "molecules": ["HfCp(NMe₂)₃, (cyclopentadienyl)tris(dimethylamido)hafnium", "O₃, ozone"], "structure_from": "r²SCAN+rVV10 in our DFT code relaxed it, after a search with a learned potential. In that functional the step's energy is -1.19 eV, where a negative one is downhill. That doesn't show that the step occurs, and the product may have lower forms.", "series": ["Core levels after a step on several surfaces: first HfCp(NMe₂)₃ binds at X–H and loses NMe₂ as HNMe₂; and in this step O₃ adds across a C–C bond of the grafted group's Cp, changing the surface"], "slab": "The slab was cut from the bulk crystal, with 3 trilayers, of which the lowest is held. Water was split on it, at places that were sought with the learned potential PET-MAD and ranked in r²SCAN+rVV10. Its back has the same ending, which is held too. Here its cell has 81 O, 37 Hf, 28 H, 9 C and 2 N in all, on 1.31 nm², which makes 0.76 of the added species per nm². A terminal OH can lean over to bridge two Hf at almost no change of energy, so an adsorbate can move it. On the like face of ZrO₂ every OH is bridging.", "definition": "A binding energy is the energy that takes one electron out of that atom's core shell, with the other electrons relaxed and the nuclei held, as in the main line of an X-ray photoelectron spectrum (XPS). It counts from the clean face's vacuum level, with the substrate's own lines held where they are on the clean face, as spectra are aligned in practice. A measured spectrum counts from the sample's Fermi level, and so lies several eV lower, so it's the distances between the lines here, the substrate's included, that compare with one. A shift is this line less the other, so that a positive one is a higher binding energy. Its initial-state part is the change in the depth of the shell's Kohn–Sham level without a hole, and its final-state part is the rest, which is negative where the hole is better screened. Satellites, multiplets and vibrations are left out.", "method": "Plane-wave PAW DFT in VASP 6.6.1, in r²SCAN, HSE06 and PBEsol, all on that one structure, with a cutoff of 450 eV, real-space projectors, Gaussian smearing of 0.05 eV, the Γ point, and the Coulomb kernel cut off across the vacuum. The PAW files are O, Hf_sv_GW, H, C and N_GW. Each energy is the difference of two self-consistent total energies, with and without the hole (ΔSCF). The hole is spherical and has no spin, and the rest of the core is frozen. The runs have no spin. The electron leaves the slab. Our own classical correction turns the thin slab, with a hole in every cell, into a thick solid with one hole. It treats the hole as a charge in a layered dielectric (after Komsa and Pasquarello, Phys. Rev. Lett. 110, 095505, 2013), whose permittivity is the slab's own answer to a field in r²SCAN. With a hole the bands' fillings are held, with few or no empty bands, so VASP's warnings of too few bands and of their order are expected. The energy is minimised until a step gains under 3 meV, or for at most 16 steps (twice, if those still gain over 30), in PBEsol from the ground state's orbitals, and then in each other functional from the last one's. That aims at the state which grows out of the ground state, though where the hole pulls an empty level down, electrons can drift into it. Charges are Bader's, from critic2, and count the hole's own. They're only a rough guide to a shift, since a hole makes its atom's basin swell, and the border between two atoms of one element moves easily. So a species' gain of Bader electrons overstates what the hole draws from the slab, most of all where its atom is bonded to the surface. A bond here is a distance within about 0.4 Å of the sum of two covalent radii.", "scale": "The calculation gives only differences, so each functional is made to match one measured line of each element, which no shift depends on: Hf 4f7/2 at 14.2 eV from the Fermi level in hafnium (as given by the X-Ray Data Booklet), with HSE06 made to match r²SCAN on HfCl4 gas instead; N 1s at 405.52 eV in NH3 gas (as given by Jana and Herbert, 2023); O 1s at 539.9 eV in H2O gas (as given by Ozaki et al., 2016); C 1s at 290.84 eV in CH4 gas (as given by Wang and Chong, 2025). ", "known_errors": "Our lab check was on OH, water and small molecules on oxides, half of them on TiO₂. r²SCAN missed 14 measured shifts between two lines of one element in one sample by 0.30 eV on average, or 11% of their mean size (HSE06 by 0.31 eV and PBEsol by 0.29 eV), and by 1.1 at most, and had the right sign in 14 of the 14 of 0.2 eV or more. It missed 4 distances between lines of unlike elements by 0.34 eV on average, or 0.16% (HSE06 by 0.26 eV and PBEsol by 0.53 eV), and by 0.5 at most. That met our own marks. It had no case like this one, with such a species on this sort of substrate, so these values' errors may be larger. A transition metal's own line in a compound is less sure: r²SCAN missed 6 measured shifts of Ti, Cr, Fe and Co between gases by 0.45 eV on average, or 18% (HSE06 by 0.30 eV). The scale of Hf is set in a metallic crystal, and carries over to other materials less well. On such scales r²SCAN's binding energies of gases were off from measurements by -0.1 to +0.1 eV for Sn, -1.2 to -0.3 eV for Ti, -1.1 to -0.3 eV for Cr, +0.3 to +0.4 eV for Fe and +0.2 to +0.9 eV for Co (at most 0.3%), and no other element was tested. A distance between such a line and another element's has that error too, and shifts between like compounds should be surer. On the molecules by which we chose the PAW files, r²SCAN's shifts differed on average from those of all-electron PySCF, whose whole core relaxes, by 0.04 eV for Hf (2%; 3 molecules; 0.25 eV in the final-state part alone), 0.04 eV for N (1%; 8 molecules; 0.02 eV in the final-state part alone), 0.03 eV for O (2%; 8 molecules; 0.05 eV in the final-state part alone) and 0.05 eV for C (1%; 10 molecules; 0.03 eV in the final-state part alone). In tests on a few insulators and semiconductors, a line moved by 0.03 eV on average and 0.16 at most with the holes twice as far apart, at the same coverage (21 holes, in PBEsol); by 0.03 eV on average and 0.10 at most with a thicker slab (9 holes, in PBEsol); by 0.01 eV on average and 0.08 at most with a finer k-mesh (15 holes, in PBEsol); by 0.03 eV on average and 0.13 at most with a cutoff of 600 eV and exact projectors (9 holes, in r²SCAN). Between our thin slabs of one compound, the distance of the substrate's own lines from each other varies by up to about 0.4 eV (0.7 in SrTiO₃). No shift of a surface species from a free molecule was checked against measurements, and such a one also has the error of the face's vacuum level. The lines are for this coverage, and include the field of the species in the other cells. In three PBEsol tests outside metals, a quarter of the coverage moved a line by 0.14 to 0.37 eV, or 14 to 27% of the species' change to the vacuum level. A line also depends on its structure: bonds 0.02 Å shorter moved one molecule's Hf 4f by 0.22 eV.", "substrate": {"about": "Its own lines are of a hole on one atom near the clean slab's middle, which is only 5 Å under its outermost atoms, moved by their initial-state shifts to the mean of that element's atoms there.", "binding_energy_eV": {"Hf 4f7/2": {"r²SCAN": 21.33, "HSE06": 21.31, "PBEsol": 20.97}, "O 1s": {"r²SCAN": 535.2, "HSE06": 535.2, "PBEsol": 535.35}}, "standard_deviation_of_those_atoms'_levels_in_r²SCAN_eV": {"Hf": 0.05, "O": 0.21}, "electronic_permittivity_in_the_slab's_middle_in_r²SCAN": 4.5, "change_of_the_vacuum_level_from_the_clean_face's_in_r²SCAN_eV": 0.24}, "lines": [{"line": "Hf 4f7/2", "atom": "Hf1", "which_is": "Hf in C9H17HfN2O3, bonded to 2 N and 3 C, and to 2 O of the surface", "atoms_like_it_with_itself": 1, "bond_lengths_ang": {"N": [2.2, 2.24], "C": [2.43, 2.52, 2.66], "surface O": [1.9, 2.16]}, "height_over_the_clean_face's_outermost_heavy_atom_ang": 0.9, "binding_energy_eV": {"r²SCAN": 20.76, "HSE06": 20.75, "PBEsol": 20.45}, "shifts": [{"from": "the substrate's own line", "eV": {"r²SCAN": -0.57, "HSE06": -0.56, "PBEsol": -0.52}, "initial-state_part_in_r²SCAN_eV": -0.41, "final-state_part_in_r²SCAN_eV": -0.16}, {"from": "free HfCp(NMe2)3's Hf bonded to 3 N and 5 C", "eV": {"r²SCAN": 0.31, "HSE06": 0.36, "PBEsol": 0.28}, "initial-state_part_in_r²SCAN_eV": 1.24, "final-state_part_in_r²SCAN_eV": -0.93}], "in_r²SCAN": {"bader_charge_without_and_with_the_hole_e": [2.35, 2.32], "species'_gain_of_bader_electrons_with_the_hole": 0.37, "correction_for_the_hole's_images_already_included_eV": 2.78}}, {"line": "N 1s", "atom": "N2", "which_is": "N in C9H17HfN2O3, bonded to 2 C and Hf, and to Hf of the surface", "atoms_like_it_with_itself": 2, "bond_lengths_ang": {"C": [1.47, 1.48], "Hf": [2.2], "surface Hf": [2.36]}, "height_over_the_clean_face's_outermost_heavy_atom_ang": 0.6, "binding_energy_eV": {"r²SCAN": 403.05, "HSE06": 403.16, "PBEsol": 403.19}, "shifts": [{"from": "free HfCp(NMe2)3's N bonded to 2 C and Hf (the mean of 3 such atoms, at 402.88 eV in r²SCAN, which lie from 402.71 to 402.98)", "eV": {"r²SCAN": 0.18, "HSE06": 0.29, "PBEsol": 0.11}, "initial-state_part_in_r²SCAN_eV": 1.21, "final-state_part_in_r²SCAN_eV": -1.03}], "in_r²SCAN": {"bader_charge_without_and_with_the_hole_e": [-1.31, -1.21], "species'_gain_of_bader_electrons_with_the_hole": 0.22, "correction_for_the_hole's_images_already_included_eV": 2.71}}, {"line": "O 1s", "atom": "O3", "which_is": "O in C9H17HfN2O3, bonded to O and C", "atoms_like_it_with_itself": 2, "bond_lengths_ang": {"O": [1.44], "C": [1.44]}, "height_over_the_clean_face's_outermost_heavy_atom_ang": 4.3, "doubt": "Its energy was slow to settle, probably as electrons drifted into a level that the hole pulls down. So every functional's value may include some or all of that transfer, and a measured line may be split, or lie higher. ", "binding_energy_eV": {"r²SCAN": 538.41, "HSE06": 538.55, "PBEsol": 538.45}, "shifts": [{"from": "the substrate's own line", "eV": {"r²SCAN": 3.2, "HSE06": 3.35, "PBEsol": 3.1}, "initial-state_part_in_r²SCAN_eV": 2.19, "final-state_part_in_r²SCAN_eV": 1.01}, {"from": "free O3's O bonded to O", "eV": {"r²SCAN": -3.34, "HSE06": -3.21, "PBEsol": -3.32}, "initial-state_part_in_r²SCAN_eV": -1.34, "final-state_part_in_r²SCAN_eV": -2.0}], "in_r²SCAN": {"bader_charge_without_and_with_the_hole_e": [-0.53, -0.29], "species'_gain_of_bader_electrons_with_the_hole": 0.15, "correction_for_the_hole's_images_already_included_eV": 3.1}}, {"line": "C 1s", "atom": "C4", "which_is": "C in C9H17HfN2O3, bonded to 3 H and N", "atoms_like_it_with_itself": 4, "bond_lengths_ang": {"H": [1.09, 1.09, 1.09], "N": [1.48]}, "height_over_the_clean_face's_outermost_heavy_atom_ang": 1.2, "binding_energy_eV": {"r²SCAN": 290.06, "HSE06": 290.1, "PBEsol": 290.01}, "shifts": [{"from": "free HfCp(NMe2)3's C bonded to 3 H and N", "eV": {"r²SCAN": -0.69, "HSE06": -0.66, "PBEsol": -0.72}, "initial-state_part_in_r²SCAN_eV": 0.44, "final-state_part_in_r²SCAN_eV": -1.13}], "in_r²SCAN": {"bader_charge_without_and_with_the_hole_e": [0.29, -0.81], "species'_gain_of_bader_electrons_with_the_hole": 0.14, "range_of_the_like_atoms'_initial-state_shifts_from_this_one_eV": [-0.01, 0.33], "correction_for_the_hole's_images_already_included_eV": 2.76}}, {"line": "O 1s", "atom": "O5", "which_is": "O in C9H17HfN2O3, bonded to 2 O", "atoms_like_it_with_itself": 1, "bond_lengths_ang": {"O": [1.44, 1.44]}, "height_over_the_clean_face's_outermost_heavy_atom_ang": 4.8, "doubt": "Its energy was slow to settle, probably as electrons drifted into a level that the hole pulls down. So every functional's value may include some or all of that transfer, and a measured line may be split, or lie higher. ", "binding_energy_eV": {"r²SCAN": 539.53, "HSE06": 539.74, "PBEsol": 539.56}, "shifts": [{"from": "the substrate's own line", "eV": {"r²SCAN": 4.33, "HSE06": 4.55, "PBEsol": 4.21}, "initial-state_part_in_r²SCAN_eV": 3.34, "final-state_part_in_r²SCAN_eV": 0.99}, {"from": "free O3's O bonded to 2 O", "eV": {"r²SCAN": -7.77, "HSE06": -7.78, "PBEsol": -7.69}, "initial-state_part_in_r²SCAN_eV": -5.2, "final-state_part_in_r²SCAN_eV": -2.57}], "in_r²SCAN": {"bader_charge_without_and_with_the_hole_e": [-0.05, 0.04], "species'_gain_of_bader_electrons_with_the_hole": 0.15, "correction_for_the_hole's_images_already_included_eV": 3.1}}, {"line": "C 1s", "atom": "C6", "which_is": "C in C9H17HfN2O3, bonded to H, 2 C and Hf", "atoms_like_it_with_itself": 2, "bond_lengths_ang": {"H": [1.08], "C": [1.42, 1.52], "Hf": [2.43]}, "height_over_the_clean_face's_outermost_heavy_atom_ang": 3.2, "binding_energy_eV": {"r²SCAN": 288.76, "HSE06": 288.85, "PBEsol": 288.86}, "shifts": [{"from": "free HfCp(NMe2)3's C bonded to H, 2 C and Hf", "eV": {"r²SCAN": -1.17, "HSE06": -1.18, "PBEsol": -1.12}, "initial-state_part_in_r²SCAN_eV": -0.12, "final-state_part_in_r²SCAN_eV": -1.05}], "in_r²SCAN": {"bader_charge_without_and_with_the_hole_e": [-0.24, -1.22], "species'_gain_of_bader_electrons_with_the_hole": 0.19, "range_of_the_like_atoms'_initial-state_shifts_from_this_one_eV": [0.0, 0.31], "correction_for_the_hole's_images_already_included_eV": 2.97}}, {"line": "C 1s", "atom": "C7", "which_is": "C in C9H17HfN2O3, bonded to H, 2 C and Hf", "atoms_like_it_with_itself": 1, "bond_lengths_ang": {"H": [1.09], "C": [1.38, 1.42], "Hf": [2.52]}, "height_over_the_clean_face's_outermost_heavy_atom_ang": 3.2, "binding_energy_eV": {"r²SCAN": 290.03, "HSE06": 290.29, "PBEsol": 289.98}, "shifts": [{"from": "free HfCp(NMe2)3's C bonded to H, 2 C and Hf", "eV": {"r²SCAN": 0.1, "HSE06": 0.26, "PBEsol": 0.0}, "initial-state_part_in_r²SCAN_eV": 0.95, "final-state_part_in_r²SCAN_eV": -0.85}], "in_r²SCAN": {"bader_charge_without_and_with_the_hole_e": [-0.28, -1.26], "species'_gain_of_bader_electrons_with_the_hole": 0.19, "correction_for_the_hole's_images_already_included_eV": 2.97}}, {"line": "C 1s", "atom": "C8", "which_is": "C in C9H17HfN2O3, bonded to H, O and 2 C", "atoms_like_it_with_itself": 2, "bond_lengths_ang": {"H": [1.09], "O": [1.44], "C": [1.51, 1.57]}, "height_over_the_clean_face's_outermost_heavy_atom_ang": 2.6, "binding_energy_eV": {"r²SCAN": 291.42, "HSE06": 291.57, "PBEsol": 291.43}, "shifts": [{"from": "free HfCp(NMe2)3's C bonded to H, 2 C and Hf", "eV": {"r²SCAN": 1.49, "HSE06": 1.54, "PBEsol": 1.44}, "initial-state_part_in_r²SCAN_eV": 1.95, "final-state_part_in_r²SCAN_eV": -0.46}], "in_r²SCAN": {"bader_charge_without_and_with_the_hole_e": [0.49, -0.55], "species'_gain_of_bader_electrons_with_the_hole": 0.14, "correction_for_the_hole's_images_already_included_eV": 2.98}}, {"line": "Hf 4f7/2", "atom": "Hf9", "which_is": "surface Hf bonded to 6 O, and to N of the species", "atoms_like_it_with_itself": 2, "bond_lengths_ang": {"O": [2.09, 2.1, 2.11, 2.11, 2.21, 2.28], "species N": [2.36]}, "height_over_the_clean_face's_outermost_heavy_atom_ang": -1.8, "binding_energy_eV": {"r²SCAN": 21.3, "HSE06": 21.31, "PBEsol": 20.93}, "shifts": [{"from": "the substrate's own line", "eV": {"r²SCAN": -0.02, "HSE06": 0.0, "PBEsol": -0.04}, "initial-state_part_in_r²SCAN_eV": 0.0, "final-state_part_in_r²SCAN_eV": -0.02}], "in_r²SCAN": {"bader_charge_without_and_with_the_hole_e": [2.64, 2.76], "range_of_the_like_atoms'_initial-state_shifts_from_this_one_eV": [0.0, 0.1], "correction_for_the_hole's_images_already_included_eV": 2.5}}, {"line": "O 1s", "atom": "O10", "which_is": "surface O bonded to 3 Hf, and to Hf of the species", "atoms_like_it_with_itself": 1, "bond_lengths_ang": {"Hf": [2.21, 2.24, 2.29], "species Hf": [2.16]}, "height_over_the_clean_face's_outermost_heavy_atom_ang": -1.2, "binding_energy_eV": {"r²SCAN": 535.22, "HSE06": 535.24, "PBEsol": 535.35}, "shifts": [{"from": "the substrate's own line", "eV": {"r²SCAN": 0.02, "HSE06": 0.05, "PBEsol": 0.0}, "initial-state_part_in_r²SCAN_eV": 0.03, "final-state_part_in_r²SCAN_eV": -0.01}], "in_r²SCAN": {"bader_charge_without_and_with_the_hole_e": [-1.36, -0.83], "correction_for_the_hole's_images_already_included_eV": 2.56}}, {"line": "O 1s", "atom": "O11", "which_is": "surface O bonded to Hf, and to Hf of the species", "atoms_like_it_with_itself": 1, "bond_lengths_ang": {"Hf": [2.04], "species Hf": [1.9]}, "hydrogen_bonds": ["accepted from O, 2.00 Å from the H"], "height_over_the_clean_face's_outermost_heavy_atom_ang": 0.0, "binding_energy_eV": {"r²SCAN": 535.02, "HSE06": 535.0, "PBEsol": 535.16}, "shifts": [{"from": "the substrate's own line", "eV": {"r²SCAN": -0.19, "HSE06": -0.19, "PBEsol": -0.19}, "initial-state_part_in_r²SCAN_eV": -0.16, "final-state_part_in_r²SCAN_eV": -0.03}], "in_r²SCAN": {"bader_charge_without_and_with_the_hole_e": [-1.22, -0.74], "correction_for_the_hole's_images_already_included_eV": 2.66}}], "agreement_of_the_functionals": {"shifts_whose_sign_they_agree_on": 11, "shifts_whose_sign_they_disagree_on": 0, "other_shifts_within_0.1_eV_of_zero_in_one_or_more": 3, "their_mean_span": "0.12 eV, or 7% of the shifts' mean size"}, "clean_face's_top_atoms'_binding_energies_in_r²SCAN_eV": ["O bonded to H and Hf, 0.0 Å deep: 535.96", "Hf bonded to 7 O, 1.9 Å deep: 21.28", "Hf bonded to 7 O, 2.2 Å deep: 21.59", "O bonded to H and 2 Hf, 0.6 Å deep: 536.22", "O bonded to 3 Hf, 1.3 Å deep: 534.75", "O bonded to 3 Hf, 1.2 Å deep: 535.15", "Hf bonded to 6 O, 1.9 Å deep: 21.52", "O bonded to 4 Hf, 2.8 Å deep: 535.51", "O bonded to 3 Hf, 2.0 Å deep: 534.75", "O bonded to 3 Hf, 1.7 Å deep: 535.11", "O bonded to 3 Hf, 3.2 Å deep: 535.19"], "structure": {"about": "In Å, with z along the outward normal. The atoms with lines are numbered, and the rest of the species and the slab's nearest atoms follow.", "cell_ang": [[11.87, 0.0, 0.0], [-4.945, 11.033, 0.0], [0.0, 0.0, 26.0]], "atoms": ["Hf1 0.00 0.00 0.00", "N2 1.19 -1.83 -0.29", "O3 -2.77 1.04 3.38", "C4 -0.23 3.00 0.30", "O5 -2.94 -0.28 3.91", "C6 -0.60 0.59 2.28", "C7 -0.41 -0.81 2.35", "C8 -2.64 -0.63 1.71", "Hf9 1.05 -1.91 -2.64", "O10 0.60 0.17 -2.06", "O11 -1.69 0.18 -0.85", "C -2.10 0.79 2.13", "C -1.41 -1.49 1.69", "H -2.43 1.61 1.48", "H -3.28 -0.63 0.83", "H -1.48 -2.56 1.57", "H 0.50 -1.28 2.72", "H -0.05 1.28 2.91", "C 2.39 -1.16 0.25", "C 1.03 -3.10 0.43", "H 2.59 -0.21 -0.26", "H 2.31 -0.98 1.34", "H 3.28 -1.77 0.10", "H 1.11 -2.96 1.51", "H 0.06 -3.53 0.21", "H 1.82 -3.79 0.14", "C 1.98 2.39 0.84", "N 0.86 2.07 -0.07", "H 2.78 1.66 0.77", "H 2.40 3.37 0.61", "H 1.62 2.41 1.88", "H 0.07 4.04 0.14", "H -0.48 2.89 1.36", "H -1.13 2.83 -0.29", "O -3.52 -0.98 2.80", "H -2.53 -1.62 -1.10", "Hf -1.51 0.58 -2.85", "O 1.08 -2.09 -4.72", "O 2.15 -3.69 -2.80", "O 3.07 -1.30 -2.61", "O -0.24 -3.49 -2.08", "O 3.33 1.36 -1.52", "H 3.85 2.10 -1.11", "Hf 1.52 2.19 -2.37", "O -1.01 -1.39 -3.46", "O 0.46 4.07 -2.11", "O 3.94 -3.78 -0.89", "H 3.11 -5.30 -1.14", "H 4.78 -3.86 -0.43", "O 4.56 3.67 -0.86", "O -0.24 2.14 -3.62", "O -3.48 0.02 -2.88", "O 2.58 -6.05 -1.52", "O -2.58 2.41 -2.65", "O 2.49 1.15 -3.95", "O -3.05 -2.34 -1.50", "Hf -1.33 4.00 -3.13", "H 5.38 3.63 -0.35", "Hf 0.88 -5.29 -2.57"]}, "run_times": ["the ground state of a slab in VASP, in PBEsol and then r²SCAN and then HSE06, with its answer to a field (157 atoms): 4,634 s on 16 vCPUs (AMD EPYC).", "a core hole of a slab in VASP, in PBEsol and then r²SCAN and then HSE06, 11 runs (157 atoms): 2,315 to 6,096 s each on 16 vCPUs (AMD EPYC, Intel Xeon)."]}